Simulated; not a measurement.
{"formula": "KCaHgCl5", "space_group": "C2/c", "property": "Bader charges", "method": {"name": "r²SCAN+rVV10, with Bader's analysis of the density", "program": "our DFT code", "known_error": "In our tests on over 100 crystals, our DFT code's and VASP's mean charges of an element differed by 0.01 e in the median, and by about 0.3 e at most, in perchlorates, where our DFT code's match a calculation with all the electrons."}, "notes": ["Sites are numbered by element in the order of the structure's list, and are given only where an element's atoms differ by 0.05 e or more.", "A Bader charge is not an oxidation state: in a salt it's usually smaller, and in an alloy it also counts how the atoms share the space.", "Our own script averages the atoms' charges, and gives any maximum of the density on a bond between two like atoms of a non-metal or metalloid to those atoms.", "The values leave out spin–orbit coupling.", "The remaining notes are on the crystal's structure and ground state.", "The gap of a halide in r²SCAN+rVV10 is typically 25 to 35% too narrow, by our tests."], "values": {"mean_charges_e": {"K": 0.88, "Ca": 1.6, "Hg": 0.9, "Cl": -0.68}, "charges_of_unlike_sites_e": {"Cl1": -0.8, "Cl2": -0.64, "Cl3": -0.65}, "mean_basin_volumes_Å3": {"K": 22.6, "Ca": 13.1, "Hg": 25.1, "Cl": 34.8}}, "structure": {"cell": {"a": 8.78, "b": 11.944, "c": 9.754, "beta": 111.78}, "sites": [["K", "4e", 0, 0.3451, 0.25], ["Ca", "4a", 0, 0, 0], ["Hg", "4e", 0, 0.6815, 0.25], ["Cl", "4e", 0, 0.086, 0.25], ["Cl", "8f", 0.1269, 0.2073, 0.6045], ["Cl", "8f", 0.1802, 0.4425, 0.9568]], "relaxed_in": "r²SCAN+rVV10", "starting_structure": "a calculated one from the Alexandria database"}, "ground_state": {"method": "r²SCAN+rVV10", "program": "our DFT code", "energy_above_hull_meV_per_atom": 52, "magnetic_order": "none"}, "run_times": {"this_property": ["Our DFT code, r²SCAN+rVV10 single point with Bader charges (16 atoms, 100 k-points): 16 s on 16 vCPUs (Intel Xeon)."]}}